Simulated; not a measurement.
{"material": "amorphous SiO₂/largely crystalline HfO₂ with an oxide layer of 50% Dy and 50% Nd", "family": "dipole layers between amorphous silica and largely crystalline hafnia", "design": {"dopant": "Dy", "codopant": "Nd", "share": 50}, "added_cations_1e14_per_cm2": {"Dy": 3.63, "Nd": 3.63}, "method": "Learned potentials made this structure. NEP89 quenched the two films, and PET-MAD relaxed them, and then, with every mass set to 25 u, melted the middle of the stack at 5000 K, held it at 3200 K for 4.5 ps, cooled it to 1400 K in 9 ps and then to 100 K, and relaxed it. r²SCAN in our DFT code at 500 eV (PAW, Γ point, dipole correction) then relaxed it for up to 12 steps, towards 0.12 eV/Å. Atoms tagged 0 stayed where the potentials put them, and those tagged 2 moved as one body. The undoped stacks' and crystalline oxides' values were calculated beforehand in our DFT code, with the same PAW files. A threshold shift is the vacuum step of a blank, which is the same stack with a layer of HfO₂, less this stack's. The learned potential is poor for open 4f shells, so it melted Y in place of Dy, and only the DFT relaxation tells the two apart. There Dy is trivalent, with its 4f electrons held in the core, so their levels are left out of the gap. The learned potential is poor for open 4f shells, so it melted La in place of Nd, and only the DFT relaxation tells the two apart. There Nd is trivalent, with its 4f electrons held in the core, so their levels are left out of the gap.", "check_against_measurements": "This method missed its check: for six elements, differences between mean shifts were 0.32 V off, where 0.25 was allowed and predicting no change gives 0.44. That supports a large change's direction, and not its size. The other quantities are unchecked. Measured with Dy alone, in other stacks: about −0.25 V from a 1 nm cap, of which an unknown share reached the interface (Van Elshocht et al., Journal of Vacuum Science and Technology B 27, 209, 2009). No measured shift was compared for Nd.", "limits": "There is no silicon channel, gate metal or fixed charge, and the layer was put at the interface by hand. The potentials have no explicit long-range electrostatics. PET-MAD's energies favour large dipoles more than r²SCAN's do, so it probably exaggerates differences between layers. The slab's free faces can set its gap. The melt's height is fixed by an assumed volume for each oxide, which the added thickness mostly repeats.", "note": "This is one small glass. Its step scatters from glass to glass by 0.6 to 1.2 V, depending on the layer, so only the mean of many is a prediction. A state's shares are as our DFT code divides it among the atoms, and another division would give other shares.", "caution": "Some of these results are doubtful; see the notes after them.", "zero_of_the_shifts": "The blank only adds HfO₂ to HfO₂, which should shift nothing, yet its vacuum step lies 0.26 ± 0.05 V from that of the stack with no layer, for an unknown cause. So the zero of these shifts is unsure by about that much, and those from the blank were mostly more negative than the measured ones.", "threshold_shift_of_all_cells_V": {"mean": -0.592, "standard_error": 0.069, "cells": 128, "mean_from_the_stack_with_no_layer": -0.327}, "r2SCAN": {"vacuum_step_hafnia_less_silica_eV": -1.796, "slab_gap_eV": 3.992, "highest_filled_state_shares": {"Si": 0.03, "O": 0.95, "Hf": 0.0, "Nd": 0.01, "Dy": 0.0}, "lowest_empty_state_shares": {"Si": 0.0, "O": 0.4, "Hf": 0.6, "Nd": 0.0, "Dy": 0.0}, "threshold_shift_V": 0.404, "largest_force_left_eV_per_angstrom": 0.106, "dopants": {"Dy": {"effective_coordination_number": 5.06, "oxygen_bond_angstrom": 2.242, "share_of_its_oxygens_on_Si": 0.6, "share_of_its_oxygens_on_Hf": 0.45}, "Nd": {"effective_coordination_number": 4.78, "oxygen_bond_angstrom": 2.374, "share_of_its_oxygens_on_Si": 0.33, "share_of_its_oxygens_on_Hf": 0.53}}, "Si_O_Si_bridges": 42, "oxygens_on_one_Si": 12, "O_O_bonds": 0}, "structure_from_the_learned_potentials": {"cell_angstrom": [10.5, 10.5, 29.0], "elements": "Si O O O O O O O O O Si Si O Si O O O O O Si O O Si Si Si O O Si O O O O O Si Si Si Si O O O Si O Si O O Si O Si O O O O O O O Si Si O O Si O Si Si O O Si O O O O O Si Hf Hf O Hf Hf O O O Hf O Hf O O O O O O O O O O O Hf Hf O O O O O O O O O O O Hf O O O Hf O Hf Hf O Hf O O Hf O Hf Hf O O Hf O O Hf O O Hf Hf O Hf O O O Hf O Hf O O Hf O O O O Nd O Nd O Nd Nd O Dy Dy Dy O Dy O O O O", "tags": "01001000000011111010000110011010001111010101011010101011001001100001111011121212221222222221112211222112122112121211121212221112211121211112122111111111111111111111", "positions_angstrom": [[1.001, 0.464, 6.157], [0.877, 9.15, 9.91], [0.733, 9.462, 5.53], [10.414, 1.648, 5.816], [2.749, 0.195, 11.122], [9.079, 9.995, 8.494], [3.467, 5.588, 7.369], [7.79, 6.24, 5.169], [2.524, 7.428, 5.544], [0.857, 7.606, 7.482], [3.625, 1.691, 6.621], [9.263, 5.832, 5.752], [9.151, 1.838, 12.386], [4.533, 8.11, 10.502], [8.23, 2.361, 10.088], [6.676, 4.114, 11.816], [7.549, 6.667, 11.539], [1.061, 4.887, 7.719], [2.94, 7.988, 10.79], [0.24, 6.236, 8.112], [2.949, 3.075, 7.107], [9.174, 3.035, 7.849], [0.988, 7.881, 5.88], [7.705, 5.135, 11.155], [1.844, 3.735, 10.877], [4.939, 6.402, 5.221], [7.831, 2.153, 5.791], [6.217, 7.169, 15.854], [0.083, 6.29, 9.722], [4.55, 7.909, 7.301], [4.818, 1.552, 10.282], [6.599, 3.22, 7.849], [0.977, 0.293, 7.763], [2.572, 4.368, 7.982], [9.697, 2.095, 10.895], [0.08, 10.275, 9.04], [10.466, 5.85, 11.289], [7.632, 9.289, 10.412], [10.41, 6.859, 5.159], [5.188, 8.094, 11.956], [3.802, 6.824, 6.336], [0.414, 3.104, 10.495], [9.294, 2.764, 6.225], [7.754, 4.825, 9.522], [5.089, 1.95, 5.953], [5.405, 8.567, 13.463], [2.715, 4.126, 9.566], [7.906, 3.385, 8.826], [2.777, 2.75, 11.742], [3.947, 0.714, 7.854], [4.681, 1.356, 12.818], [9.305, 6.053, 7.376], [10.324, 0.777, 10.263], [6.349, 5.993, 7.331], [1.397, 5.072, 11.729], [3.704, 1.415, 11.549], [7.565, 9.588, 8.825], [6.233, 4.165, 5.394], [1.381, 9.207, 12.675], [6.339, 5.727, 5.724], [6.504, 0.295, 8.599], [4.964, 0.421, 9.069], [1.938, 9.248, 11.174], [2.498, 0.951, 5.709], [7.126, 8.416, 7.806], [6.422, 2.822, 6.262], [9.533, 4.225, 5.499], [9.277, 4.761, 11.579], [5.372, 7.081, 9.561], [2.834, 4.695, 15.695], [4.665, 9.507, 9.72], [5.906, 7.376, 8.036], [1.801, 8.115, 19.622], [10.445, 0.171, 18.332], [3.555, 9.464, 20.181], [8.795, 6.985, 23.412], [5.24, 8.006, 19.74], [1.792, 8.239, 21.828], [7.235, 0.76, 16.329], [1.795, 0.265, 22.022], [3.544, 9.651, 22.311], [5.294, 8.239, 21.83], [5.122, 2.957, 19.551], [0.047, 5.835, 23.836], [3.544, 3.028, 23.783], [8.794, 5.513, 22.026], [0.044, 8.275, 23.784], [5.293, 2.989, 21.826], [7.04, 3.027, 23.782], [7.044, 8.278, 23.787], [3.546, 0.588, 23.836], [5.67, 7.222, 14.348], [3.586, 6.997, 19.253], [7.486, 6.137, 15.944], [3.544, 4.4, 22.311], [0.044, 9.65, 22.314], [2.495, 7.255, 15.558], [7.0, 2.092, 14.09], [0.045, 3.027, 23.781], [7.043, 0.588, 23.841], [1.795, 2.99, 21.826], [0.303, 0.867, 16.481], [0.016, 4.24, 20.172], [3.545, 5.838, 23.839], [1.699, 4.329, 18.06], [8.793, 8.24, 21.83], [5.296, 0.264, 22.022], [8.974, 7.624, 16.334], [6.762, 9.504, 13.486], [5.293, 5.514, 22.023], [3.566, 4.135, 20.271], [7.044, 9.65, 22.316], [5.243, 9.218, 18.11], [1.796, 6.985, 23.41], [1.836, 3.222, 19.749], [8.99, 9.173, 17.931], [7.064, 10.311, 17.997], [8.793, 0.263, 22.027], [7.133, 9.36, 20.091], [5.295, 1.735, 23.41], [7.049, 3.745, 20.01], [8.794, 1.736, 23.411], [5.294, 6.985, 23.412], [7.043, 5.838, 23.836], [0.441, 3.342, 14.854], [3.764, 0.116, 18.291], [3.158, 1.941, 18.924], [0.045, 0.588, 23.837], [1.795, 1.737, 23.41], [8.791, 6.692, 18.221], [1.84, 9.712, 18.222], [0.007, 5.573, 18.35], [7.043, 4.401, 22.311], [0.069, 6.916, 19.967], [0.045, 4.401, 22.311], [6.814, 6.795, 19.684], [5.614, 1.126, 18.815], [5.176, 4.059, 17.995], [8.768, 8.013, 19.76], [1.797, 5.515, 22.02], [8.935, 2.856, 19.65], [3.54, 8.278, 23.782], [8.793, 2.989, 21.828], [3.141, 6.115, 17.062], [10.274, 7.027, 12.345], [8.968, 4.029, 18.062], [0.372, 1.825, 19.384], [10.475, 9.446, 20.125], [0.986, 5.594, 14.406], [4.229, 9.403, 14.178], [1.825, 9.299, 14.902], [8.525, 1.091, 18.806], [9.052, 1.94, 14.912], [2.089, 2.65, 16.264], [10.241, 5.98, 16.275], [6.768, 2.066, 11.995], [8.422, 8.409, 12.171], [5.573, 0.623, 14.848], [3.684, 0.7, 16.346], [6.991, 5.238, 18.08], [7.013, 8.525, 16.339], [5.139, 6.63, 16.935], [10.019, 8.559, 14.996], [1.478, 6.981, 17.95]]}, "structure_after_r2SCAN": {"cell_angstrom": [10.5, 10.5, 29.0], "elements": "Si O O O O O O O O O Si Si O Si O O O O O Si O O Si Si Si O O Si O O O O O Si Si Si Si O O O Si O Si O O Si O Si O O O O O O O Si Si O O Si O Si Si O O Si O O O O O Si Hf Hf O Hf Hf O O O Hf O Hf O O O O O O O O O O O Hf Hf O O O O O O O O O O O Hf O O O Hf O Hf Hf O Hf O O Hf O Hf Hf O O Hf O O Hf O O Hf Hf O Hf O O O Hf O Hf O O Hf O O O O Nd O Nd O Nd Nd O Dy Dy Dy O Dy O O O O", "tags": "01001000000011111010000110011010001111010101011010101011001001100001111011121212221222222221112211222112122112121211121212221112211121211112122111111111111111111111", "positions_angstrom": [[1.001, 0.464, 6.157], [0.836, 9.102, 9.872], [0.733, 9.462, 5.53], [10.414, 1.648, 5.816], [2.736, 0.135, 11.01], [9.079, 9.995, 8.494], [3.467, 5.588, 7.369], [7.79, 6.24, 5.169], [2.524, 7.428, 5.544], [0.857, 7.606, 7.482], [3.625, 1.691, 6.621], [9.263, 5.832, 5.752], [9.116, 1.776, 12.35], [4.496, 8.064, 10.427], [8.208, 2.342, 10.075], [6.635, 4.134, 11.783], [7.57, 6.672, 11.531], [1.061, 4.887, 7.719], [2.898, 7.931, 10.684], [0.24, 6.236, 8.112], [2.949, 3.075, 7.107], [9.174, 3.035, 7.849], [0.988, 7.881, 5.88], [7.692, 5.138, 11.145], [1.813, 3.675, 10.831], [4.939, 6.402, 5.221], [7.831, 2.153, 5.791], [6.219, 6.924, 15.632], [0.068, 6.275, 9.718], [4.55, 7.909, 7.301], [4.803, 1.531, 10.247], [6.599, 3.22, 7.849], [0.977, 0.293, 7.763], [2.572, 4.368, 7.982], [9.671, 2.058, 10.864], [0.075, 10.259, 9.026], [10.448, 5.806, 11.266], [7.645, 9.288, 10.41], [10.41, 6.859, 5.159], [5.126, 8.029, 11.875], [3.802, 6.824, 6.336], [0.37, 3.085, 10.443], [9.294, 2.764, 6.225], [7.768, 4.826, 9.515], [5.089, 1.95, 5.953], [5.368, 8.456, 13.377], [2.719, 4.094, 9.559], [7.906, 3.385, 8.826], [2.719, 2.664, 11.692], [3.947, 0.714, 7.854], [4.639, 1.282, 12.748], [9.305, 6.053, 7.376], [10.332, 0.746, 10.266], [6.349, 5.993, 7.331], [1.381, 5.007, 11.695], [3.67, 1.351, 11.476], [7.565, 9.588, 8.825], [6.233, 4.165, 5.394], [1.377, 9.191, 12.602], [6.339, 5.727, 5.724], [6.504, 0.295, 8.599], [4.963, 0.394, 9.049], [1.921, 9.196, 11.104], [2.498, 0.951, 5.709], [7.126, 8.416, 7.806], [6.422, 2.822, 6.262], [9.533, 4.225, 5.499], [9.258, 4.727, 11.57], [5.362, 7.026, 9.534], [2.881, 4.481, 15.413], [4.672, 9.467, 9.67], [5.906, 7.376, 8.036], [1.766, 7.84, 19.302], [10.432, -0.096, 18.009], [3.522, 9.194, 19.847], [8.776, 6.692, 23.077], [5.224, 7.735, 19.394], [1.773, 7.946, 21.493], [7.294, 0.524, 16.081], [1.776, -0.028, 21.688], [3.525, 9.359, 21.977], [5.275, 7.947, 21.495], [5.105, 2.673, 19.222], [0.028, 5.542, 23.501], [3.525, 2.736, 23.448], [8.776, 5.22, 21.691], [0.026, 7.982, 23.45], [5.274, 2.696, 21.492], [7.021, 2.734, 23.447], [7.025, 7.985, 23.452], [3.527, 0.296, 23.501], [5.574, 7.057, 14.182], [3.567, 6.723, 18.966], [7.48, 5.89, 15.625], [3.526, 4.107, 21.977], [0.026, 9.357, 21.979], [2.508, 7.065, 15.337], [6.935, 2.064, 14.014], [0.026, 2.734, 23.446], [7.024, 0.295, 23.506], [1.776, 2.697, 21.492], [0.309, 0.646, 16.176], [-0.012, 3.962, 19.84], [3.526, 5.545, 23.504], [1.661, 4.018, 17.731], [8.775, 7.947, 21.495], [5.277, -0.029, 21.687], [8.984, 7.371, 16.053], [6.727, 9.381, 13.421], [5.274, 5.221, 21.688], [3.55, 3.868, 19.937], [7.025, 9.357, 21.981], [5.192, 8.964, 17.766], [1.777, 6.692, 23.075], [1.822, 2.943, 19.43], [9.01, 8.882, 17.646], [7.058, 10.02, 17.699], [8.774, -0.03, 21.692], [7.104, 9.076, 19.763], [5.276, 1.442, 23.075], [7.038, 3.474, 19.676], [8.775, 1.443, 23.077], [5.275, 6.692, 23.077], [7.024, 5.546, 23.501], [0.428, 3.194, 14.621], [3.726, -0.144, 17.985], [3.145, 1.66, 18.66], [0.026, 0.295, 23.502], [1.777, 1.444, 23.075], [8.769, 6.385, 17.922], [1.813, 9.407, 17.85], [-0.013, 5.286, 18.034], [7.024, 4.108, 21.976], [0.038, 6.637, 19.664], [0.026, 4.108, 21.976], [6.79, 6.517, 19.357], [5.586, 0.848, 18.473], [5.167, 3.738, 17.652], [8.75, 7.717, 19.437], [1.778, 5.222, 21.685], [8.925, 2.567, 19.313], [3.522, 7.986, 23.447], [8.775, 2.696, 21.493], [3.166, 5.883, 16.777], [10.304, 6.958, 12.346], [8.952, 3.703, 17.699], [0.361, 1.551, 19.057], [10.487, 9.176, 19.804], [1.068, 5.421, 14.2], [4.2, 9.289, 14.097], [1.841, 9.171, 14.804], [8.523, 0.786, 18.526], [9.045, 1.838, 14.768], [2.045, 2.455, 15.988], [10.234, 5.747, 15.99], [6.711, 2.083, 11.939], [8.478, 8.4, 12.162], [5.533, 0.543, 14.709], [3.544, 0.527, 16.077], [6.98, 4.941, 17.751], [7.024, 8.262, 16.14], [5.185, 6.357, 16.746], [10.026, 8.392, 14.8], [1.472, 6.666, 17.682]]}, "notes_on_the_results": {"known_limit": "Where our DFT code holds a lanthanide's 4f shell in the core, it uses pslibrary's PAW files with an added f projector. That projector was set by agreement with VASP, so a repeat in VASP isn't wholly independent. "}, "run_times": ["melt and quench of 2 cells with the learned potential PET-MAD, 64 runs (164 atoms): 3,372 to 6,911 s each on 4 vCPUs (AMD EPYC).", "r²SCAN relaxation in our DFT code, 128 runs (164 atoms): 130 to 1,704 s each on 16 vCPUs (AMD EPYC, Intel Xeon).", "HSE06 single point in our DFT code, 4 runs (164 atoms): 450 to 790 s each on 16 vCPUs (AMD EPYC)."]}